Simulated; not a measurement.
{"formula": "Sc5Rh3", "space_group": "Cmmm", "property": "electric field gradients and quadrupole couplings", "method": {"name": "r²SCAN", "program": "dft", "known_error": "In our tests on 74 crystals, 83 quadrupole couplings of various elements lay typically 10% from the measured ones, and within 25% four times in five, though small ones can be far off."}, "notes": ["The gradients are for atoms at rest. Vzz is the tensor's principal value of largest size. A coupling is the size of eQVzz/h, for the isotope's tabulated quadrupole moment Q (Stone, IAEA, INDC(NDS)-0833, 2021). A site's number counts its element's sites in the structure's order."], "caution": "Some of these results are doubtful; see the notes after them.", "structure": {"cell": {"a": 6.826, "b": 9.342, "c": 4.527}, "sites": [["Sc", "2a", 0, 0, 0], ["Sc", "4e", 0.25, 0.25, 0], ["Sc", "4h", 0.2773, 0, 0.5], ["Rh", "2b", 0.5, 0, 0], ["Rh", "4j", 0, 0.2286, 0.5]], "relaxed_in": "r²SCAN", "starting_structure": "a calculated one from the Alexandria database"}, "values": {"sites": {"Sc1": {"Vzz_1e21_V_per_m2": 1.39, "asymmetry": 0.3, "Vzz_axis": "along a", "isotope": "45Sc", "quadrupole_coupling_size_MHz": 7.41, "highest_NQR_line_MHz": 1.57}, "Sc2": {"Vzz_1e21_V_per_m2": 4.51, "asymmetry": 0.25, "Vzz_axis": "towards a neighbouring Sc", "isotope": "45Sc", "quadrupole_coupling_size_MHz": 24.0, "highest_NQR_line_MHz": 5.11}, "Sc3": {"Vzz_1e21_V_per_m2": -1.61, "asymmetry": 0.27, "Vzz_axis": "along b", "isotope": "45Sc", "quadrupole_coupling_size_MHz": 8.55, "highest_NQR_line_MHz": 1.82}, "Rh1": {"Vzz_1e21_V_per_m2": -6.62, "asymmetry": 0.59}, "Rh2": {"Vzz_1e21_V_per_m2": 3.21, "asymmetry": 0.63}}}, "ground_state": {"method": "r²SCAN", "program": "dft", "energy_above_hull_meV_per_atom": 103, "magnetic_order": "none"}, "notes_on_the_results": {"notes": ["At Rh1 and Rh2, a coarser mesh of k-points may change the gradient by up to a quarter, or by 0.04 × 10²¹ V/m² where it is small.", "The remaining notes are on the crystal's structure and ground state.", "Another structure of this formula, one built by analogy with a form of Lu₅Rh₃, in space group P6_3/mcm, lies 60 meV per atom below the crystal."]}, "run_times": {"this_property": ["r²SCAN single point with electric field gradients, 2 runs (8 atoms): 6 s (1,344 k-points) and 11 s (2,592 k-points) on 16 vCPUs (AMD EPYC)."]}}